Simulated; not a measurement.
{"formula": "Rb2YInCl6", "space_group": "P2_1/c", "property": "band gap", "method": {"name": "HSE06, without phonons or spin–orbit coupling, but for the values that name the coupling", "program": "dft"}, "notes": ["Coordinates of k are in the reciprocal axes of the conventional cell."], "structure": {"cell": {"a": 7.343, "b": 8.146, "c": 12.68, "beta": 122.44}, "sites": [["Rb", "4e", 0.2883, 0.084, 0.7509], ["Y", "2a", 0, 0, 0], ["In", "2d", 0.5, 0, 0.5], ["Cl", "4e", 0.1128, 0.044, 0.2329], ["Cl", "4e", 0.2216, 0.7223, 0.0623], ["Cl", "4e", 0.344, 0.1672, 0.0467]], "relaxed_in": "r²SCAN+rVV10", "starting_structure": "a calculated one from the Alexandria database"}, "values": {"band_gap_eV": 4.32, "gap_type": "direct", "valence_top_at": "zone-boundary point k = (0.5, 0, 0)", "conduction_bottom_at": "zone-boundary point k = (0.5, 0, 0)", "least_direct_gap_eV": 4.32, "band_gap_with_spin_orbit_eV": 4.28}, "ground_state": {"method": "r²SCAN+rVV10", "program": "dft", "energy_above_hull_meV_per_atom": 35, "band_gap_eV": 3.69, "magnetic_order": "none"}, "notes_on_the_results": {"notes": ["The valence bands are as high at the zone-boundary point k = (0, 0.5, 0.5), to within 0.01 eV.", "The gap with spin–orbit coupling is HSE06's, less the 0.04 eV that the coupling takes from the gap in r²SCAN on this structure."], "on_the_method": {"known_error": "In our tests on ten ionic halides to which it gave 4 to 6 eV, HSE06 was 1.1 to 2.6 eV narrower than the measured band gap."}}, "run_times": {"this_property": ["HSE06 single point with band energies (20 atoms, 12 k-points, bands at 8 k-points): 23 s on 16 vCPUs (AMD EPYC).", "r²SCAN single point (20 atoms, 18 k-points): 18 s on 4 vCPUs (Intel Xeon).", "r²SCAN single point (20 atoms, 60 k-points): 14 s on 16 vCPUs (Intel Xeon).", "r²SCAN single point with band energies, 2 runs (20 atoms, 18 k-points): 7 s (bands at 34 k-points) and 13 s (bands at 69 k-points) on 16 vCPUs (AMD EPYC).", "r²SCAN+SOC single point with band energies (20 atoms, 18 k-points, with a search for the band edges over many further k-points): 17 s on 16 vCPUs (AMD EPYC).", "Together these used 21 vCPU-minutes.", "Of these, the runs added for a study of the band edges with spin–orbit coupling (methods run: r²SCAN, r²SCAN+SOC) used 15 vCPU-minutes.", "A calculation may also rest on runs that weren't added for it."]}}